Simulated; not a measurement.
{"formula": "Cu2Al2Te3S", "space_group": "C2", "property": "point defect", "of": {"defect": "Cu on Al's site"}, "method": {"name": "HSE06 supercell at one k-point, with the atoms held where r²SCAN+rVV10 left them after a search in PBEsol, and corrected for its size", "program": "VASP 6.6.1, with our DFT code for the band gap and the permittivities, and pydefect 0.10.1 for the correction", "known_error": "This sort of defect wasn't checked systematically, but donors' levels deeper than 0.1 eV were 0.3 eV from measured ones on average, and anion vacancies' 0.5 eV."}, "notes": ["Charges from +4 to −4 were calculated, in a supercell of 48 atoms whose images lie 10.9 Å apart. There, at one mean-value k-point, away from Γ, VASP relaxed 28 defect structures with PBEsol, and then, with r²SCAN+rVV10, the best at each charge that the defect held. A relaxation stops, often at its first step in the second functional, once it is predicted to gain under 4 meV more in the first or 8 meV in the second, and that gain is counted. One that runs out of steps may have up to 50 meV left. The size correction (after Kumagai and Oba) uses a static permittivity of 9.6 to 10.1 by axis.", "Each charge's spin was chosen at a k-point that splits degenerate levels, and in PBEsol unless another came close there, so a higher one may be the true one. Only the nearest neighbours are listed, so longer bonds may be left out.", "The remaining notes are on the crystal's structure and ground state.", "r²SCAN+rVV10 puts Cu's and Ag's filled d levels too high, so such a compound's gap is typically 0.6 to 1.1 eV too narrow, and can close."], "caution": "Some of these results are doubtful; see the notes after them.", "structure": {"cell": {"a": 12.879, "b": 5.823, "c": 5.836, "beta": 116.21}, "sites": [["Cu", "4c", 0.1137, 0, 0.8369], ["Al", "4c", 0.1178, 0.4522, 0.387], ["Te", "2a", 0, 0.7277, 0], ["Te", "4c", 0.2496, 0.7212, 0.7611], ["S", "2b", 0, 0.229, 0.5]], "relaxed_in": "r²SCAN+rVV10", "starting_structure": "a calculated one from the Open Quantum Materials Database"}, "values": {"host_band_gap_eV": 2.06, "stable_charges": [0, -1, -2], "transition_levels": [{"charges": "0/-1", "above_valence_band_eV": null, "below_conduction_band_eV": null}, {"charges": "-1/-2", "above_valence_band_eV": 0.82, "below_conduction_band_eV": 1.24}]}, "ground_state": {"method": "r²SCAN+rVV10", "program": "our DFT code", "energy_above_hull_meV_per_atom": 33, "magnetic_order": "none"}, "notes_on_the_results": {"notes": ["VASP then ran HSE06 on four of the defect's structures and on the perfect cell, with the atoms held. Those are the states that were stable in r²SCAN or might become so, with any other spin that lay lowest in PBEsol but that neither of the two could hold, and the hybrid hasn't tested any other charge. The valence-band top is the perfect cell's highest level, moved by r²SCAN's step from its k-point to the true top, and the gap of 2.1 eV is HSE06's by our DFT code. These values leave out spin–orbit coupling, which narrows the ground state's gap by 0.07 eV.", "A carrier is widely spread in the hybrid. In so small a cell its exchange with itself and the size correction then make its level too deep, so that isn't settled. In our tests such acceptors came out 0.15 to 0.35 eV deeper than measured.", "As the Fermi level rises through the gap, the defect's charge goes from 0 to −1, then −2. (0/−1) isn't settled, and came out 0.26 eV above the valence-band top and 1.80 eV below the conduction-band bottom. (−1/−2) lies 0.82 eV above the valence-band top and 1.24 eV below the conduction-band bottom. No positive state was found to be stable in the gap.", "Counting from the valence-band top, the study from r²SCAN+rVV10's energies, in the same gap, has (0/−1) at 0.15 eV; (−1/−2) at 1.16 eV. Not all of that study's levels are settled.", "At a charge of −2, it has 1 S at 2.27 Å and 3 Te at 2.57 to 2.60 Å, where Al had 1 S at 2.30 Å and 3 Te at 2.60 to 2.64 Å. At a charge of −1, with one unpaired electron and 52% of the atoms' spin on one Cu and two Te, it has 1 S at 2.28 Å and 3 Te at 2.56 to 2.59 Å, where Al had 1 S at 2.30 Å and 3 Te at 2.60 to 2.64 Å. At a charge of 0, with two unpaired electrons and 42% of the atoms' spin on one Cu and three Te, it has 1 S at 2.28 Å and 3 Te at 2.58 Å, where Al had 1 S at 2.30 Å and 3 Te at 2.60 to 2.64 Å.", "At a charge of 0 a carrier has a wide orbital, which in so small a cell gains up to 0.11 eV too much by exchange with itself, so it may be bound that much less.", "At a charge of +4, +2 and 0 at least one starting structure didn't settle, or rearranged the whole cell, and is left out. Where Cu has a partly filled d or f shell, its levels are less sure, since its structures and spins come from semilocal functionals, and a hybrid too can misplace such a shell."]}, "run_times": {"this_property": ["Our DFT code, r²SCAN single point, 2 runs (8 atoms): 8 s (48 k-points) and 55 s (200 k-points) on 4 vCPUs.", "Our DFT code, r²SCAN single point with band energies, 3 runs (8 atoms): from 7 s (48 k-points, bands at 20 k-points) to 31 s (48 k-points, bands at 106 k-points) on 4 vCPUs, summing to 51 s.", "Our DFT code, HSE06 single point with band energies (8 atoms, 75 k-points, bands at 3 k-points): 91 s on 16 vCPUs (AMD EPYC).", "Our DFT code, r²SCAN DFPT Γ-point phonons, permittivity and Born charges with their ground state (8 atoms, 128 k-points, further k-points of its own for the field's response): 1.9 min on 16 vCPUs (AMD EPYC).", "pydefect, finite-size charge corrections, 38 runs: 2 to 3 s each on 4 vCPUs, summing to 1.7 min.", "Its runs, timed or not, include those on the perfect crystal, and the semilocal search for the defect's structures."]}}